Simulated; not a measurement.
{"formula": "Ag2Zn3Al4", "space_group": "P3m1", "property": "Bader charges", "method": {"name": "r²SCAN, with Bader's analysis of the density", "program": "our DFT code", "known_error": "In our tests on over 100 crystals, our DFT code's and VASP's mean charges of an element differed by 0.01 e in the median, and by about 0.3 e at most, in perchlorates, where our DFT code's match a calculation with all the electrons."}, "notes": ["Sites are numbered by element in the order of the structure's list, and are given only where an element's atoms differ by 0.05 e or more.", "A Bader charge is not an oxidation state: in a salt it's usually smaller, and in an alloy it also counts how the atoms share the space.", "Our own script averages the atoms' charges, and gives any maximum of the density on a bond between two like atoms of a non-metal or metalloid to those atoms.", "Electrons between the atoms, as in an electride, count as an atom's unless the density has a maximum there."], "structure": {"cell": {"a": 2.848, "c": 20.486}, "sites": [["Ag", "1a", 0, 0, 0], ["Ag", "1a", 0, 0, 0.2165], ["Zn", "1a", 0, 0, 0.4329], ["Zn", "1b", "1/3", "2/3", 0.1074], ["Zn", "1b", "1/3", "2/3", 0.7642], ["Al", "1a", 0, 0, 0.6555], ["Al", "1a", 0, 0, 0.8712], ["Al", "1b", "1/3", "2/3", 0.3267], ["Al", "1b", "1/3", "2/3", 0.5423]], "relaxed_in": "r²SCAN", "starting_structure": "a calculated one from the Alexandria database"}, "values": {"mean_charges_e": {"Ag": -0.33, "Zn": -0.21, "Al": 0.32}, "charges_of_unlike_sites_e": {"Ag1": -0.29, "Ag2": -0.38, "Zn1": -0.41, "Zn2": 0.19, "Zn3": -0.41, "Al1": 0.2, "Al2": 0.4, "Al3": 0.5, "Al4": 0.2}, "mean_basin_volumes_Å3": {"Ag": 18.3, "Zn": 15.9, "Al": 15.0}}, "ground_state": {"method": "r²SCAN", "program": "our DFT code", "energy_above_hull_meV_per_atom": 92, "magnetic_order": "none"}, "run_times": {"this_property": ["Our DFT code, r²SCAN single point with Bader charges (9 atoms, 867 k-points): 53 s on 4 vCPUs (Intel Xeon)."]}}